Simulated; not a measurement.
{"guest": "Si", "face": "Ir(111)", "about": "Si on the face and between the atoms under it. That bears on whether it gathers at the face of a growing film of Ir, or is buried in it. The face was cut from the crystal with a = 3.86 Å.", "coverage": "1 Si atom in the cell, or 1.7 on each nm²", "method": "Plane-wave PAW DFT in VASP 6.6.1, with its usual datasets at 450 eV. rev-vdW-DF2 made the structures, from the proposals of the learned potential PET-MAD. RPBE, BEEF-vdW and r²SCAN+rVV10 are single points on those, with all lengths scaled to each one's own lattice. The face is an ideal one, in a small cell with no other defect, and energies are electronic unless they say otherwise. The slab is Ir54, 11.1 Å thick with its lowest 18 atoms held, in a cell of 0.58 nm² by 24.6 Å. Its k-mesh is 3×3 for structures and 4×4 shifted for energies, which are extrapolated from a Gaussian smearing of 0.2 eV, and have a dipole correction. The slab's runs have no spin, and each state was tested for a magnet from one start in rev-vdW-DF2. Against rev-vdW-DF2's, lengths are +0.7% in RPBE, +0.6% in BEEF-vdW, -0.4% in r²SCAN+rVV10. A depth is measured from the surface that a ball of radius 4 Å traces as it rolls over the film's nuclei. An atom is on the face where that is negative, shallow down to 2.15 Å, and deep from there to 4.3 Å.", "search": "PET-MAD relaxed 45 starts of the atom, on the face and under it, and found 4 minima that leave the other atoms on their sites. DFT relaxed the lowest few of each zone, and also started in up to three shallow holes where PET-MAD has no minimum. A zone's state is the lowest that ended there. Any structure in which whole planes of the film had slid was set aside, even if lower, since these values are for the unfaulted film. PET-MAD then tried 88 bands between near minima, and 48 pushes of the atom. A top is the highest saddle that DFT converged on the lowest route that was found between two states, and was followed down on both sides. A route may begin at any site on the face whose depth is less than −0.8 Å, since moves along the face are taken to be easier. A lower state or route may exist, and a hop this near the face needn't have the bulk's barrier.", "known_errors": ["Our check against measurements, mostly quoted ones, had only lone atoms in pure metals, with no halogen and only two on a lattice site. It added the interstitials' zero-point energies. For the deepest H's energy against the enthalpy of solution in the bulk, in 14 cases (H), rev-vdW-DF2 was off by a mean 0.11 eV (24% of their mean size), and by 21% in the changes between them, which met our mark. The first figure is 42% in RPBE, 52% in BEEF-vdW and 23% in r²SCAN+rVV10. For the face's state against the deepest, beside the enthalpy of segregation, in 15 cases (C, S, Si and H), rev-vdW-DF2 was off by a mean 0.29 eV (23% of their mean size), and by 56% in the changes between them, which missed our mark. The first figure is 25% in RPBE, 25% in BEEF-vdW and 30% in r²SCAN+rVV10. Those on a lattice site were off by 0.70 eV (50%) and 0.75 eV (79%), against measurements that we had marked beforehand as weak.", "For the barriers against measured ones, most of which are of diffusion in the bulk and were set beside the inner hop's, in 15 cases (C, H, N and O), rev-vdW-DF2 was off by a mean 0.24 eV (18% of their mean size), and by 34% in the changes between them, which missed our mark. The first figure is 17% in RPBE, 19% in BEEF-vdW and 19% in r²SCAN+rVV10.", "In random samples, the differences between a case's states and tops moved by a mean 0.01 eV (1% of their mean size) and at most 0.10 eV, in 174 cases, with two more k-points each way in rev-vdW-DF2. Lone atoms' formation energies then moved by a mean 0.01 eV (1% of their mean size) and at most 0.14 eV, in 171 cases. The Bader charges' grid wasn't tested.", "Our DFT code, a second code with its own datasets, differed on the energies between states and tops by a mean 0.02 eV (1% of their mean size) and at most 0.14 eV, in 122 cases, and in r²SCAN+rVV10 by a mean 0.02 eV (1% of their mean size) and at most 0.15 eV, in 122 cases. It didn't repeat the formation energies.", "On lattice sites, a larger slab moved those differences in rev-vdW-DF2 by a mean 0.11 eV (13% of their mean size) and at most 0.53 eV, in 18 cases, and the formation energies by a mean 0.09 eV (5% of their mean size) and at most 0.59 eV, in 20 cases.", "Between the atoms, a larger slab moved those differences in rev-vdW-DF2 by a mean 0.08 eV (4% of their mean size) and at most 0.37 eV, in 9 cases, and the formation energies by a mean 0.05 eV (4% of their mean size) and at most 0.20 eV, in 9 cases.", "With three times the starts, on the same potential, 1 of 119 states and 1 of 15 tops were new or over 0.05 eV lower."], "states": {"on the face": {"formation_energy_eV": {"from": "solid Si", "rev-vdW-DF2": -1.36, "RPBE": -1.24, "BEEF-vdW": -1.22, "r²SCAN+rVV10": -1.41, "range": "0.19 eV, 15% of their mean size", "signs": "agree"}, "in_rev-vdW-DF2": {"depth_Å": -2.05, "height_over_the_clean_face's_outermost_atoms_Å": 1.75, "nearest_neighbours_Å": {"Ir": [2.38, 2.38, 2.38]}, "bader_charge_e": 0.96, "largest_move_of_a_film_atom_Å": 0.11, "strain_energy_of_the_film_without_its_guests_on_the_structures_mesh_eV": 0.17, "wavenumbers_cm-1": "210 210 337", "it_and_its_neighbours_Å": "Si 0.00 0.00 1.75; Ir 1.45 -0.84 0.06; Ir -1.45 -0.84 0.06; Ir 0.00 1.67 0.06"}}, "shallow": "No minimum was found that leaves the other atoms on their sites. DFT's starts there ended 3 with one of the film's atoms moved by over 1.5 Å. The lowest structure at that depth, with one of the film's atoms moved by over 1.5 Å, lies +1.39 eV from the state on the face, in rev-vdW-DF2 on the structures' mesh.", "deep": {"formation_energy_eV": {"from": "solid Si", "rev-vdW-DF2": 3.39, "RPBE": 3.07, "BEEF-vdW": 3.0, "r²SCAN+rVV10": 3.44, "range": "0.44 eV, 14% of their mean size", "signs": "agree"}, "energy_over_that_on_the_face_eV": {"rev-vdW-DF2": 4.76, "RPBE": 4.32, "BEEF-vdW": 4.22, "r²SCAN+rVV10": 4.85, "range": "0.63 eV, 14% of their mean size", "signs": "agree"}, "in_rev-vdW-DF2": {"depth_Å": 3.19, "height_over_the_clean_face's_outermost_atoms_Å": -3.13, "nearest_neighbours_Å": {"Ir": [2.23, 2.23, 2.23, 2.24, 2.24, 2.24]}, "bader_charge_e": 2.05, "largest_move_of_a_film_atom_Å": 0.44, "strain_energy_of_the_film_without_its_guests_on_the_structures_mesh_eV": 3.74, "wavenumbers_cm-1": "487 489 543", "it_and_its_neighbours_Å": "Si 0.00 0.00 -3.13; Ir -1.55 0.90 -1.80; Ir 1.55 0.90 -1.80; Ir 0.00 -1.79 -1.80; Ir -1.52 -0.87 -4.52; Ir 1.52 -0.87 -4.52; Ir 0.00 1.75 -4.52"}}}, "barriers": {"rates": "By transition-state theory for one atom, at kT/h over the highest in free energy of the top and the two states, with no tunnelling or count of equivalent paths. Only that atom vibrates, harmonically and as in rev-vdW-DF2, with modes under 50 cm⁻¹ raised to that. At a top it has the two modes across its own motion.", "°C": [200, 300, 400], "from the face to the deep state": {"route": "PET-MAD's route has 5 saddles, of which DFT tried the highest 2.", "inward": {"barrier_eV": {"rev-vdW-DF2": 4.81, "RPBE": 4.35, "BEEF-vdW": 4.26, "r²SCAN+rVV10": 4.89, "range": "0.63 eV, 14% of their mean size"}, "rev-vdW-DF2_zero_point_change_to_the_top_eV": 0.02, "rev-vdW-DF2_prefactor_at_300_°C_per_s": "2.2e+12", "log10_rate_constant_per_s": {"rev-vdW-DF2": [-39.0, -30.1, -23.8], "RPBE": [-34.1, -26.0, -20.3], "BEEF-vdW": [-33.2, -25.2, -19.7], "r²SCAN+rVV10": [-39.9, -30.8, -24.4], "range": [6.7, 5.6, 4.7]}}, "outward": {"no_single_barrier_or_rate": "In rev-vdW-DF2 on the structures' mesh, the route passes a minimum 1.01 eV under this state, at a depth of 2.7 Å, from which it has to climb 1.00 eV. That minimum would hold the atom, and the top's height wouldn't give the time that this way takes.", "top_over_this_state_eV": {"rev-vdW-DF2": 0.05, "RPBE": 0.03, "BEEF-vdW": 0.04, "r²SCAN+rVV10": 0.04, "range": "0.02 eV, of values near zero"}}, "top_in_rev-vdW-DF2": {"depth_Å": 3.12, "height_over_the_clean_face's_outermost_atoms_Å": -3.06, "nearest_neighbours_Å": {"Ir": [2.21, 2.22, 2.22, 2.25, 2.25, 2.36]}, "bader_charge_e": 2.03, "largest_move_of_a_film_atom_Å": 0.69, "strain_energy_of_the_film_without_its_guests_on_the_structures_mesh_eV": 4.11, "wavenumbers_cm-1": "483 529", "it_and_its_neighbours_Å": "Si 0.00 0.00 -3.06; Ir -1.43 0.82 -1.60; Ir 0.27 1.63 -4.55; Ir -1.28 -1.05 -4.55; Ir 0.28 -1.89 -1.87; Ir 1.78 0.70 -1.87; Ir 1.68 -0.97 -4.42"}, "minima_on_its_two_sides_in_rev-vdW-DF2": {"outer": {"is": "with one of the film's atoms moved by over 1.5 Å", "depth_Å": 2.7, "eV_against_the_top_on_the_structures_mesh": -1.06}, "inner": {"is": "deep", "depth_Å": 3.19, "eV_against_the_top_on_the_structures_mesh": -0.05}}}}, "doubts": ["Some of these results are doubtful; see the notes after them."], "notes_on_the_results": {"doubts": ["The deep state isn't the lowest that was found. A structure with one of the film's atoms moved by over 1.5 Å lies 1.01 eV lower, in rev-vdW-DF2 on the structures' mesh, and such structures weren't sought for themselves."]}, "run_times": ["rev-vdW-DF2 single points on a crystal at several volumes in VASP, 2 runs (1 to 2 atoms): 359 to 395 s each on 16 vCPUs (AMD EPYC).", "RPBE single points on a crystal at several volumes in VASP, 2 runs (1 to 2 atoms): 23 to 35 s each on 16 vCPUs (AMD EPYC).", "BEEF-vdW single points on a crystal at several volumes in VASP, 2 runs (1 to 2 atoms): 226 to 395 s each on 16 vCPUs (AMD EPYC, Intel Xeon).", "r²SCAN+rVV10 single points on a crystal at several volumes in VASP, 2 runs (1 to 2 atoms): 80 to 367 s each on 16 vCPUs (AMD EPYC).", "a search with the learned potential PET-MAD, 5 runs (54 to 55 atoms): 14 to 7,632 s each on 16 vCPUs (AMD EPYC).", "rev-vdW-DF2 relaxation of a slab in VASP, with the learned potential PET-MAD choosing the steps, 9 runs (54 to 55 atoms): 853 to 3,958 s each on 16 vCPUs (AMD EPYC, Intel Xeon).", "rev-vdW-DF2 single point on a slab in VASP, with Bader's charges by critic2, 5 runs (54 to 55 atoms): 385 to 496 s each on 16 vCPUs (AMD EPYC, Intel Xeon).", "RPBE, BEEF-vdW and r²SCAN+rVV10 single points on a slab in VASP, 4 runs (54 to 55 atoms): 1,430 to 2,313 s each on 16 vCPUs (AMD EPYC).", "rev-vdW-DF2 test for spin in VASP (54 atoms): 1,408 s on 16 vCPUs (AMD EPYC).", "rev-vdW-DF2 test for spin, force constants of a guest, and single point without it in VASP, 3 runs (55 atoms): 2,499 to 3,701 s each on 16 vCPUs (AMD EPYC).", "rev-vdW-DF2 search for a saddle in VASP, with the learned potential PET-MAD choosing the steps, 2 runs (55 atoms): 1,698 to 2,325 s each on 16 vCPUs (AMD EPYC, Intel Xeon).", "rev-vdW-DF2 relaxations from a saddle's two sides in VASP, with the learned potential PET-MAD choosing the steps (55 atoms): 2,305 s on 16 vCPUs (Intel Xeon)."]}